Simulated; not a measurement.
{"formula": "Sr2YRuO6", "space_group": "P2_1/c", "property": "pair of antisites", "of": {"defect": "Sr and Y on each other's sites", "charge": 0}, "method": {"name": "r²SCAN supercell, relaxed in a fixed cell", "program": "dft", "known_error": "It wasn't checked against measurement; in our tests larger cells changed it by up to 0.52 eV, and may change it by more where the two atoms aren't neighbours or leave their sites."}, "notes": ["Two nearby atoms of unlike elements, from among Ru, Sr and Y, were exchanged in an antiferromagnetic supercell of 80 atoms that repeats every 11.5 Å, and all atoms were relaxed in the fixed cell.", "Only the neutral defect was calculated, though in a crystal with a gap a charged one may cost less.", "The remaining notes are on the crystal's structure and ground state.", "r²SCAN can choose the wrong magnetic order, or give one to a crystal that really has none."], "caution": "The crystal's structure or ground state is in some doubt; see the notes after the results.", "structure": {"cell": {"a": 5.767, "b": 5.808, "c": 9.969, "beta": 124.98}, "sites": [["Sr", "4e", 0.2585, 0.0338, 0.7508], ["Y", "2a", 0, 0, 0], ["Ru", "2d", 0.5, 0, 0.5], ["O", "4e", 0.1944, 0.0176, 0.2667], ["O", "4e", 0.2694, 0.6999, 0.0375], ["O", "4e", 0.3425, 0.2302, 0.0394]], "relaxed_in": "r²SCAN", "starting_structure": "a calculated one from the Materials Project"}, "values": {"energy_to_exchange_two_nearby_atoms_eV": 1.7}, "ground_state": {"method": "r²SCAN", "program": "dft", "energy_above_hull_meV_per_atom": 0, "magnetic_order": "antiferromagnetic"}, "notes_on_the_results": {"notes": ["The cheapest pair is Sr–Y (3.56 Å), whose exchange takes 1.70 eV.", "The mean distance to the atoms that were nearest to each site goes from 2.64 to 2.39 Å with Y on Sr's site (6 O, which end at 2.28 to 2.50 Å) and from 2.22 to 2.36 Å with Sr on Y's site (6 O). The only distance that shortens by 0.4 Å or more, to under 3.6 Å, is O–O, from 4.25 to 3.58 Å.", "The crystal's gap in r²SCAN is 1.10 eV, and the swap leaves no level deep in it, and no free electrons or holes.", "One Sr lies 6.6 Å away, about as far as the supercell reaches, yet its bond to one O, which is 4.3 Å from the defect, goes from 2.90 to 3.05 Å. So the distortion may be that of the defect and its copies together, and a lone one's may differ. A learned potential (PET-OMat) gave DFT its first guesses, and found no other low minimum by pushing the atoms around this pair, leaving aside any in which it goes back. Also relaxed: Sr–Y (3.51 Å), 0.01 eV higher; Sr–Y (3.72 Å), 0.04 eV higher; Sr–Y (3.40 Å), 0.09 eV higher; Ru–Y (4.08 Å), 0.79 eV higher. Further pairs were relaxed only with that potential, which puts Ru–Sr (3.39 Å), Ru–Sr (3.59 Å), Ru–Sr (3.50 Å) and Ru–Sr (3.71 Å) higher, though it can misrank them.", "The remaining notes are on the crystal's structure and ground state.", "Without a U, the gap in r²SCAN of a compound with moments on an open d shell can be several times too narrow.", "The ground state leaves out spin–orbit coupling, which is strong on Ru, and can change or remove the moments, and with them the order and any gap."]}, "run_times": {"this_property": ["The learned potential PET-OMat, relaxations of a supercell with an antisite pair (80 atoms, 9 defect positions): 86 s on 16 vCPUs (AMD EPYC).", "r²SCAN relaxation in a fixed cell, 6 runs (80 atoms, 6 k-points, spin-polarised): from 47 s (4 steps) to 58 s (5 steps) on 16 vCPUs (AMD EPYC), summing to 5.1 min.", "r²SCAN single point, 6 runs (spin-polarised): from 14 s (20 atoms, 64 k-points) to 93 s (80 atoms, 16 k-points) on 16 vCPUs (AMD EPYC), summing to 6.4 min.", "r²SCAN single point (20 atoms, 24 k-points, spin-polarised): 15 s on 4 vCPUs (AMD EPYC).", "Together these used 3.5 vCPU-hours.", "Its runs, timed or not, include those on the perfect crystal."]}}